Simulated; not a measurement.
{"formula": "NaIn(SeO3)2", "space_group": "Pnma", "property": "refractive index and optical absorption", "method": {"name": "r²SCAN by independent particles, moved to HSE06's gap, without excitons, local fields, phonons or spin–orbit coupling", "program": "dft", "known_error": "In our tests on 54 crystals with direct gaps over 1.2 eV, it missed the refractive index measured below the gap by 3% on average, while Abbe numbers were about a quarter too high, and absorption near the edge was often only half the measured."}, "notes": ["Local fields, which are strong in a molecule or a molecular ion, would lower the index most along its bonds, and can halve the birefringence.", "The remaining notes are on the crystal's structure and ground state.", "The gap in r²SCAN is typically 20 to 30% too narrow, by our tests."], "values": {"refractive_index_at_long_wavelengths": 1.82, "electronic_permittivity": 3.29, "refractive_index_at_589_nm": 1.85, "refractive_index_at_589_nm_by_polarisation": {"along a": 1.79, "along b": 1.9, "along c": 1.85}, "birefringence_at_long_wavelengths": 0.096, "birefringence_at_589_nm": 0.104, "abbe_number": 36, "onset_of_direct_absorption_at_1_per_μm_eV": 5.36, "onset_above_band_gap_eV": 0.39, "onset_of_direct_absorption_at_10_per_μm_eV": 5.75, "direct_absorption_at_589_nm_per_μm": 0, "efficiency_of_an_ideal_solar_cell_0.5_μm_thick_by_direct_absorption_percent": 0.0}, "structure": {"cell": {"a": 12.835, "b": 5.496, "c": 8.246}, "sites": [["Na", "4c", 0.107, 0.25, 0.0146], ["In", "4c", 0.4015, 0.25, 0.1923], ["Se", "4c", 0.2116, 0.25, 0.4895], ["Se", "4c", 0.4309, 0.25, 0.7841], ["O", "4c", 0.3394, 0.25, 0.4348], ["O", "4c", 0.487, 0.25, 0.9704], ["O", "8d", 0.0056, 0.5131, 0.1941], ["O", "8d", 0.2167, 0.0072, 0.618]], "relaxed_in": "r²SCAN", "starting_structure": "a calculated one from the Materials Cloud three-dimensional crystals database, as copied in the data set Massive Atomic Diversity"}, "ground_state": {"method": "r²SCAN", "program": "dft", "energy_above_hull_meV_per_atom": 0, "magnetic_order": "none"}, "notes_on_the_results": {"notes": ["Every transition is moved up by 0.93 eV, which makes the least direct gap 4.97 eV, as in HSE06. That is also its band gap.", "The transition across r²SCAN's least direct gap, at Γ, is forbidden or nearly so: its Kane energy 2|p|²/m is under 0.01 eV. The first transition at that point whose mean Kane energy is 1 eV or more lies 0.76 eV higher.", "Direct absorption that is under 1 per μm, but can still matter in a thick piece, begins at the least direct gap of 4.97 eV.", "Some polarisation reaches 1 per μm at 5.26 eV, and at 5.43 eV all of them do, a spread of 0.17 eV. By axis, it is first reached at 5.36 eV along a, 5.43 eV along b and 5.26 eV along c.", "Up to 12 eV, the mean ε₂, smoothed by 0.1 eV, has peaks of 3.6 at 6.7 eV, 3.4 at 8.6 eV and 2.9 at 11.6 eV.", "The onsets share the error of HSE06's gap. In our tests on crystals other than halides to which it gave 4 to 6 eV, HSE06 missed 14 measured band gaps by 0.4 eV on average, nearly always too narrow, and 28 edges of absorption by as much, either way."]}, "run_times": {"this_property": ["HSE06 single point with band energies (40 atoms, 18 k-points, bands at 7 k-points): 46 s on 32 vCPUs (AMD EPYC).", "r²SCAN single point with independent-particle optics (40 atoms, 36 k-points, 18-point k-mesh for the optics, 303 bands, k·p interpolation between the k-points): 56 s on 16 vCPUs (AMD EPYC).", "r²SCAN single point with independent-particle optics (40 atoms, 36 k-points, 1 k-point for the optics, 70 empty bands): 25 s on 16 vCPUs (AMD EPYC).", "Together these used 46 vCPU-minutes."]}}